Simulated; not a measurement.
{"formula": "ZrTiB4", "space_group": "P6/mmm", "property": "orbital make-up of the electronic states", "method": {"name": "r²SCAN, with Löwdin's projections of the states", "program": "our DFT code", "known_error": "In our tests on 61 crystals, our DFT code and VASP agreed within 0.05 eV on a centre and 1 point on a share nine times in ten, but another choice of orbitals often changes a share by 10 to 60% of itself, and typically moves a centre by 0.1 eV, or by 0.3 for an early metal's d and 0.7 for a metal's p."}, "notes": ["Our DFT code projects the states on free atoms' orbitals, made orthogonal by Löwdin's method, and our own script averages over energy, so counts and shares are approximate.", "A shell's centre is the mean energy of the middle 80% of its filled states, over all its element's atoms, and its marks are the means around their 10% and 90% points. Its count includes its share of the bonds, so a formally empty shell has one too.", "Energies are from the Fermi level, and states are counted down to −17 eV. A shell may have gaps between its marks, so its centre is a mean and needn't be a level. Weight in a distant band can pull a mark far out, and the centre too.", "Densities of states are of both spins, and are converged to about 5%, except beside narrow peaks and in dips. Those at the Fermi level are averaged over about 0.1 eV, so beside a steep edge they take in its tail.", "The rest of the states lies in shells that aren't named, such as most elements' outer s, or in no orbital, as between the atoms. Most metals' empty p shells aren't projected on, so their neighbours' counts and shares take in part of that weight."], "values": {"filled_shells": {"Zr 4d": {"electrons_per_atom": 3.0, "centre_eV": -3.68, "lower_mark_eV": -9.2, "upper_mark_eV": -1.2}, "Ti 3d": {"electrons_per_atom": 2.8, "centre_eV": -3.33, "lower_mark_eV": -8.1, "upper_mark_eV": -1.1}, "B 2p": {"electrons_per_atom": 2.5, "centre_eV": -5.06, "lower_mark_eV": -9.7, "upper_mark_eV": -2.5}}, "states_at_the_fermi_level_per_eV_per_atom": 0.11, "mean_states_per_eV_per_atom_in_ranges_from_the_fermi_level": {"−1.5 to 0 eV": 0.13, "−0.3 to 0 eV": 0.07, "0 to 0.3 eV": 0.16, "0 to 1.5 eV": 0.29}, "shares_at_the_fermi_level_percent": {"Ti 3d": 49, "Zr 4d": 29, "B 2p": 19, "the rest": 2}, "states_at_the_fermi_level_per_eV_per_atom_of_its_element": {"Zr 4d": 0.19, "Ti 3d": 0.32, "B 2p": 0.031}}, "structure": {"cell": {"a": 3.096, "c": 6.789}, "sites": [["Zr", "1a", 0, 0, 0], ["Ti", "1b", 0, 0, 0.5], ["B", "4h", "1/3", "2/3", 0.2665]], "relaxed_in": "r²SCAN", "starting_structure": "a calculated one from the Materials Project"}, "ground_state": {"method": "r²SCAN", "program": "our DFT code", "energy_above_hull_meV_per_atom": 19, "magnetic_order": "none"}, "notes_on_the_results": {"notes": ["Within 1.5 eV of the Fermi level the density of states, per eV and atom and averaged over about 0.1 eV, is highest (0.50) at +1.40 eV. Within 1.5 eV of the Fermi level it is lowest (0.050) at −0.30 eV."]}, "run_times": {"this_property": ["Our DFT code, r²SCAN single point with density of states (6 atoms, 1,014 k-points, 5,760-point k-mesh for the density of states): 14 s on 4 vCPUs (AMD EPYC)."]}}